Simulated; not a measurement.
{"material": "amorphous Ge₅Te₅₅Se₄₀", "nominal_atomic_percent": {"Ge": 5.0, "Se": 40.0, "Te": 55.0}, "how_its_cells_were_made": "A learned potential (a NEP) cooled 6 melts of about 100 atoms (starting temperature 1200 K) at 0.7 K/ps, under 0.3 GPa, and another, PET-MAD, annealed them. VASP, in r²SCAN+rVV10 without spin, then relaxed each glass's atoms and volume at 0 K. The melts were cooled under a load, which was chosen to bring six trial glasses near their measured densities. So fast a quench leaves more disorder than a real glass has, and the composition may really crystallise or unmix.", "cell": "Number 3 of 4. One cell's values scatter about the glass's.", "atoms_in_the_cell": {"Ge": 5, "Se": 40, "Te": 55}, "structure": {"method": "A learned potential's quench, last relaxed in r²SCAN+rVV10 by our DFT code.", "cubic_cell_side_angstrom": 15.044, "positions_angstrom": {"Ge": [[1.69, 5.67, 14.99], [2.4, 3.23, 12.12], [4.0, 1.14, 13.77], [7.35, 11.12, 14.37], [9.25, 14.15, 14.26]], "Se": [[9.4, 1.65, 9.51], [1.65, 1.28, 13.25], [13.33, 2.94, 0.35], [7.69, 13.06, 0.65], [12.79, 10.07, 13.38], [2.07, 3.19, 9.75], [6.93, 2.78, 5.53], [8.11, 9.15, 0.45], [3.55, 7.14, 0.04], [11.17, 3.89, 12.77], [8.2, 0.91, 13.07], [11.78, 6.43, 8.07], [8.29, 11.4, 12.19], [2.09, 3.58, 1.07], [12.77, 3.01, 9.22], [4.96, 1.28, 0.87], [14.55, 8.12, 10.65], [1.32, 5.29, 12.64], [12.22, 10.61, 9.43], [1.95, 14.28, 9.78], [5.08, 10.64, 13.91], [8.42, 6.73, 10.77], [5.88, 13.81, 6.72], [1.43, 3.08, 4.99], [4.69, 3.18, 12.75], [14.85, 6.8, 0.78], [10.52, 1.18, 4.65], [12.74, 8.52, 4.44], [6.6, 4.27, 9.17], [1.3, 11.73, 12.26], [4.69, 14.17, 12.69], [1.91, 7.5, 8.44], [10.32, 12.47, 13.01], [8.8, 3.74, 10.25], [10.84, 0.43, 0.42], [8.29, 14.0, 6.76], [11.4, 6.77, 0.46], [9.35, 5.98, 14.68], [13.02, 14.3, 9.5], [7.71, 4.01, 2.59]], "Te": [[3.39, 0.93, 3.87], [8.87, 6.43, 6.68], [7.37, 11.11, 4.27], [5.2, 6.69, 5.35], [6.09, 2.22, 7.88], [1.2, 9.22, 5.55], [10.27, 8.58, 10.01], [4.42, 14.01, 2.1], [14.27, 1.93, 5.78], [3.79, 6.74, 9.93], [13.29, 6.1, 3.84], [11.92, 13.93, 2.13], [13.21, 2.59, 11.68], [5.67, 9.82, 11.47], [8.71, 13.6, 4.28], [12.58, 4.75, 6.23], [0.28, 1.3, 9.56], [14.83, 14.44, 4.65], [12.48, 7.84, 12.09], [4.91, 12.27, 8.5], [7.84, 0.03, 10.74], [4.67, 10.25, 2.15], [11.61, 0.44, 7.0], [13.72, 5.76, 9.78], [4.6, 9.85, 7.11], [14.96, 3.2, 2.36], [13.72, 12.56, 0.46], [6.0, 8.14, 8.73], [1.57, 5.37, 6.88], [13.43, 10.19, 2.36], [1.07, 11.32, 3.3], [3.78, 11.91, 4.3], [9.92, 9.92, 4.28], [10.37, 12.0, 8.23], [6.49, 8.07, 3.45], [12.18, 14.99, 11.76], [9.12, 3.61, 0.52], [13.07, 5.2, 14.16], [9.21, 7.01, 4.09], [0.65, 11.65, 8.19], [4.28, 0.05, 10.36], [4.05, 4.8, 3.5], [9.05, 9.55, 7.47], [9.45, 3.29, 5.68], [12.67, 13.08, 6.17], [6.56, 7.34, 12.41], [5.67, 5.15, 1.38], [13.83, 9.75, 7.44], [2.24, 8.98, 1.57], [2.44, 14.41, 5.88], [0.28, 9.96, 13.77], [1.34, 13.36, 1.13], [1.29, 6.7, 4.42], [10.4, 9.87, 1.42], [2.22, 10.51, 10.19]]}}, "density": {"method": "The volume that VASP's r²SCAN+rVV10 gave after the learned potential's quench.", "known_error": "It was about 4% under the measured density in 32 chalcogenide glasses and films.", "g_per_cm3": 5.14}, "thermal_conductivity": {"method": "Calculated by the harmonic theory of Allen and Feldman, in r²SCAN+rVV10 without spin, by our plane-wave PAW DFT code. That relaxed the cell's atoms again at its volume, to 0.003 eV/Å, and found its force constants by perturbation theory, at 300 eV and Γ. They were interpolated to 4×4×4 wavevectors, with the long-ranged forces of the Born charges. A mode's diffusivity sums its couplings to the others by the heat flux, and we gave that sum's delta function a Gaussian's standard deviation of 0.29 meV, which is four spacings of the lower half of the modes. The modes have Bose–Einstein statistics, and the structure is frozen at every temperature. Anharmonicity, the long free paths of sound waves, any electrons' heat and a film's interfaces are left out.", "known_error": "It usually reads low, and it failed its check on changes. For about 35 chalcogenide glasses and films at room temperature, it gave a median of about 0.75 of the measured value, and 0.6 to 1.15 for eight in ten. Most bulk selenides read about 0.7, as did Ge₂Sb₂Te₅, the best-measured film, while one laboratory's films and two Te-rich glasses mostly read high. It followed the changes among bulk Ge–Ga–Se glasses, but among like tellurides it did worse than assuming none. Other temperatures are unchecked, and many such glasses soften or crystallise below 600 K.", "at_300_k_w_per_m_k": 0.129, "along_x_y_and_z_at_300_k_w_per_m_k": [0.125, 0.137, 0.124], "by_temperature_w_per_m_k": {"100 K": 0.122, "150 K": 0.126, "200 K": 0.128, "250 K": 0.129, "300 K": 0.129, "400 K": 0.129, "500 K": 0.13, "600 K": 0.13}}, "dielectric_response": {"method": "Perturbation theory in r²SCAN+rVV10 by our DFT code, on one shifted k-point, with the ions' part from the harmonic modes at Γ. One soft mode can dominate that part in a cell.", "known_error": "These weren't checked against measurements, and defect levels in a quenched cell's gap can inflate them. In 99 chalcogenide cells the electronic constant was a median 6% above that of a method in VASP, and the static one 9%. In this cell, the program warned that the k-points may be too few for this response.", "electronic_dielectric_constant": 14.2, "static_dielectric_constant": 29.7, "mean_born_charges_e": {"Ge": 2.7, "Se": -1.3, "Te": 0.7}}, "notes_on_the_results": {"remarks": ["2 melts gave no relaxation. The relaxation stalled."]}, "run_times": ["r²SCAN+rVV10 relaxation, perturbation theory with a field and Allen–Feldman sums in our DFT code (100 atoms): 2,733 s on 16 vCPUs (AMD EPYC)."]}